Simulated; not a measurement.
{"formula": "CdPaF6", "space_group": "Fm-3m", "property": "magnetic ordering temperature, exchange couplings and magnons", "method": {"name": "r²SCAN fit to collinear orders' energies, with a classical Monte Carlo", "program": "The DFT code and UppASD 6.0.2", "known_error": "Our tests had too few crystals with such spins to give its error."}, "notes": ["These values belong to the calculated collinear order, which may well not be the real one, and another order would have others.", "The couplings are from the energies of collinear orders, with the relaxed crystal held. 10 runs were made, in cells of up to 32 atoms. The k-meshes have 16 to 36 points.", "The remaining notes are on the crystal's structure and ground state.", "Few compounds of Pa have been made, so a missing competing phase is likelier than usual.", "A partly filled 5f shell has several states in r²SCAN, and a calculation can end in one that is up to 0.1 eV per atom above the lowest, with another gap and another ranking of the magnetic orders.", "r²SCAN puts the filled 5f levels of protactinium too high and the empty ones too low, so the real gap may be much wider than r²SCAN's, as it was by 1.5 to 2 eV in our tests of three dioxides.", "With spin–orbit coupling a gap in r²SCAN is usually too narrow, so it needn't be nearer the real one than the gap without.", "r²SCAN can choose the wrong magnetic order, or give one to a crystal that really has none."], "caution": "Some of these results are doubtful; see the notes after them.", "structure": {"cell": {"a": 8.843}, "sites": [["Cd", "4a", 0, 0, 0], ["Pa", "4b", 0.5, 0.5, 0.5], ["F", "24e", 0.2513, 0, 0]], "relaxed_in": "r²SCAN", "starting_structure": "a calculated one from the Alexandria database"}, "values": {"curie_temperature_K": null}, "ground_state": {"method": "r²SCAN", "program": "dft", "energy_above_hull_meV_per_atom": 75, "magnetic_order": "ferromagnetic", "kind_of_order_is_decided_in_this_method": false}, "notes_on_the_results": {"notes": ["Because of the f moments of Pa, none of the figures below is given as a value.", "They are fitted to E = −Σ J e·e over pairs of unit vectors, so a positive J favours parallel spins. There are 2 couplings, out to 8.8 Å, which take in those of longer bonds. The fit misses the energies by 0.00 meV per spin, where those energies span 0.07 meV per spin. The spins are Pa 1.0 μB, by the orders' net moments. Spin–orbit coupling is left out, and the functional describes the f moments of Pa badly, so what follows may be far from the truth. One of the orders lies 0.07 meV per spin below the calculated order.", "No coupling reaches 0.01 meV, so its spins are as good as free, and there are no values.", "The remaining notes are on the crystal's structure and ground state.", "The ground state's moments on protactinium are the spins alone, without the orbital moments that spin–orbit coupling brings. The real moments on protactinium, and their order, may be quite different, or they may vanish.", "The magnetic order is undecided, since the lowest states are too close to rank with confidence."]}, "run_times": {"this_property": ["r²SCAN single point, 6 runs (spin-polarised): from 19 s (16 atoms, 36 k-points) to 30 s (32 atoms, 16 k-points) on 4 vCPUs (Intel Xeon), summing to 2.3 min.", "r²SCAN single point, 4 runs (32 atoms, spin-polarised): from 9 s (18 k-points) to 19 s (16 k-points) on 16 vCPUs (Intel Xeon), summing to 55 s.", "Together these used 24 vCPU-minutes."]}}